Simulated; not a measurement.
{"formula": "Hf3BN2", "space_group": "Immm", "property": "Raman spectrum", "method": {"name": "harmonic modes at Γ, from force constants by perturbation theory in r²SCAN", "program": "The DFT code, with our own scripts for the modes and their symmetries", "known_error": "In our tests on 8 metals, half of 23 measured Raman lines were met within 2.1%, but three were 13 to 15% off."}, "notes": ["Only a few kinds of bond are examined in naming a mode's motion, so it may also stretch others.", "The lines' areas aren't calculated.", "The k-points can move a metal's low modes far: in our tests a denser mesh raised one by half in one metal, and made a large imaginary one real in another.", "The values leave out spin–orbit coupling."], "caution": "Some of these results are doubtful; see the notes after them.", "structure": {"cell": {"a": 3.274, "b": 4.604, "c": 9.823}, "sites": [["Hf", "2a", 0, 0, 0], ["Hf", "4i", 0, 0, 0.3318], ["B", "2d", 0.5, 0, 0.5], ["N", "4j", 0.5, 0, 0.1652]], "relaxed_in": "r²SCAN", "starting_structure": "a calculated one from the Alexandria database"}, "values": {"lines_allowed_by_symmetry": 6, "strongest_line_cm-1": null, "strongest_line_percent_of_area": null, "strongest_line_efficiency_1e-9_per_cm_per_sr": null, "total_efficiency_1e-9_per_cm_per_sr": null, "lines": [{"frequency_cm-1": 142, "symmetry": "B2g", "kinetic_energy_and_motion": "Hf 100%"}, {"frequency_cm-1": 163, "symmetry": "B3g", "kinetic_energy_and_motion": "Hf 100%"}, {"frequency_cm-1": 183, "symmetry": "Ag", "kinetic_energy_and_motion": "Hf 100%"}, {"frequency_cm-1": 459, "symmetry": "B3g", "kinetic_energy_and_motion": "N 100%; stretches Hf–N"}, {"frequency_cm-1": 479, "symmetry": "B2g", "kinetic_energy_and_motion": "N 100%; stretches Hf–N"}, {"frequency_cm-1": 520, "symmetry": "Ag", "kinetic_energy_and_motion": "N 100%; stretches Hf–N"}], "optical_modes_by_where_symmetry_allows_them": {"Raman": "2Ag + 2B2g + 2B3g", "infrared": "3B1u + 3B2u + 3B3u"}}, "ground_state": {"method": "r²SCAN", "program": "dft", "energy_above_hull_meV_per_atom": 10, "magnetic_order": "none"}, "notes_on_the_results": {"notes": ["In r²SCAN the crystal has no gap, so any laser would be in resonance.", "A separate calculation of its harmonic spectrum, by frozen waves, found no imaginary mode at its own wavevectors."]}, "run_times": {"this_property": ["r²SCAN DFPT Γ-point phonons with their ground state (6 atoms, 1,125 k-points): 9.7 min on 16 vCPUs (AMD EPYC)."]}}